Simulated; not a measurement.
{"material": "amorphous In₄₃Ga₄₀Zn₁₇ oxide", "family": "amorphous oxide semiconductors", "design": {"base": "In", "second": "Ga", "second_percent": 40, "third": "Zn", "third_percent": 17, "fourth": null, "fourth_percent": 0}, "nominal_atomic_percent": {"Ga": 16.56, "In": 17.81, "O": 58.59, "Zn": 7.04}, "method": "One cell of this glass, which learned potentials quenched from the melt and DFT then relaxed. One cell's values scatter about the glass's. Springs kept the hot anions from pairing. So fast a quench leaves more disorder than a real glass has, and the composition may really crystallise or unmix. VASP then calculated the cells in r²SCAN+rVV10 at one k-point, without spin. A cell counts as relaxed if no force is over 0.15 eV/Å. A learned potential proposes how the ions follow a strain or a field, and directions in which it slides are pinned. That can leave one cell's modulus a fifth too high. The moduli are Voigt's averages, an upper bound. Neighbours are counted within 1.32 times the cation's usual distance to its three nearest anions, and their means are over the cations. The mean bond length averages each kind of bond's median. The formation energy is from the elements' crystals and molecules, whose runs had their own cutoff and k-meshes, with no correction. The electrons' responses are plain r²SCAN's. ε∞ is from our DFT code, by perturbation theory on a 3×3×3 mesh, with the cells as VASP had relaxed them. The ions' part of κ is VASP's, with Born charges from a finite field at one k-point. The spectrum is VASP's, of independent electrons on a 3×3×3 mesh, with the empty bands raised by HSE06's shift. Tauc's line is fitted where α is 30,000 to 200,000 per cm, and no gap is given where it ends well below the cells' lowest transitions. The index is at 633 nm, from our DFT code's ε∞, with that spectrum's dispersion.", "check_against_measurements": {"summary": "Against measurements on dense films and bulk glasses of oxides and oxynitrides, this method's mean error, and its root-mean-square error in a change, were: density 1% low and 5% (45 cases); Young's modulus 18% low and 21% (29 cases); index 1% high and 3% (34 cases); dielectric constant κ 3% low and 37% (76 cases); Tauc gap 13% low and 23% (31 cases, and 1 with no value). Over amorphous materials of all sorts, they were 1% high and 2% for 50 bond lengths, and 1% high and 13% for 53 coordination numbers. No formation energy or thermal conductivity was compared. Those cases had ε∞ from VASP's finite field at one k-point, so the index and κ with our DFT code's ε∞ haven't been compared with measurements.", "properties": {"density": {"bar": "met", "least_change_taken_as_resolved": "12%"}, "Young's modulus": {"bar": "missed, with an error in a change of 21% (23% among films), against a bar of 11% and 64% for predicting no change", "least_change_taken_as_resolved": "26%"}, "refractive index": {"bar": "missed, with an error in a change of 4.1% among films, against a bar of 3.5% and 19% for predicting no change", "least_change_taken_as_resolved": "7%"}, "dielectric constant κ": {"bar": "missed, with an error in a change of 37% (45% among films), against a bar of 15% and 90% for predicting no change", "least_change_taken_as_resolved": "57%"}, "mean bond length": {"bar": "missed, with an error in a change of 2.7% among films, against a bar of 2% and 22% for predicting no change", "least_change_taken_as_resolved": "4%"}, "mean coordination number": {"bar": "missed, with an error in a change of 13% (15% among films), against a bar of 10% and 69% for predicting no change", "least_change_taken_as_resolved": "17%"}}}, "atoms_in_the_cell": {"Ga": 16, "In": 18, "O": 58, "Zn": 7}, "density_g_per_cm3": 6.177, "youngs_modulus_gpa": 115.466, "mean_coordination": 5.0, "mean_bond_length_angstrom": 2.045, "formation_energy_ev_per_atom": -1.837, "static_dielectric_constant": 14.566, "refractive_index": 2.096, "bulk_modulus_gpa": 114.729, "shear_modulus_gpa": 43.335, "electronic_dielectric_constant": 4.179, "hse06_gap_between_levels_at_gamma_ev": 2.534, "failures": [], "structure_from_the_learned_potential": {"cubic_cell_side_angstrom": 10.742, "positions_angstrom": {"Ga": [[8.728, 5.027, 6.631], [8.581, 10.617, 5.88], [0.683, 5.616, 5.31], [7.262, 8.831, 3.419], [3.465, 9.321, 6.27], [6.794, 2.534, 6.661], [4.702, 1.902, 1.248], [4.992, 8.55, 8.982], [7.363, 5.712, 10.719], [6.269, 7.059, 6.708], [5.071, 7.1, 4.228], [5.851, 10.721, 7.586], [1.089, 0.104, 4.683], [10.276, 0.264, 9.918], [1.963, 3.185, 0.356], [0.61, 0.492, 7.306]], "In": [[1.424, 0.415, 1.652], [2.76, 0.357, 9.38], [5.275, 3.171, 9.333], [9.685, 5.947, 2.728], [4.379, 9.046, 1.474], [9.013, 2.959, 8.991], [8.431, 8.201, 8.439], [3.707, 5.431, 6.726], [1.335, 3.744, 7.89], [7.203, 0.255, 10.73], [6.329, 1.184, 3.567], [3.711, 1.781, 6.088], [9.556, 2.891, 4.373], [8.996, 8.543, 0.894], [1.059, 7.921, 7.744], [3.734, 5.962, 9.93], [1.398, 8.195, 0.428], [8.382, 3.202, 1.361]], "O": [[3.53, 7.879, 5.118], [3.294, 3.775, 5.368], [10.244, 0.817, 5.475], [7.476, 5.215, 1.818], [0.706, 7.614, 5.621], [7.508, 10.39, 4.408], [9.52, 5.822, 5.109], [9.977, 3.932, 2.559], [2.797, 10.001, 0.463], [5.067, 1.793, 7.74], [4.702, 7.77, 10.594], [5.54, 10.428, 9.489], [7.705, 7.424, 10.343], [6.682, 7.756, 5.021], [7.095, 3.441, 8.244], [0.821, 4.027, 9.902], [10.19, 7.181, 8.756], [2.066, 1.719, 7.617], [8.953, 1.63, 10.708], [2.663, 7.789, 2.07], [8.122, 3.506, 5.754], [9.194, 9.067, 6.586], [1.899, 2.433, 2.086], [7.517, 9.774, 1.663], [3.57, 4.294, 8.515], [1.692, 10.019, 6.219], [4.445, 5.668, 3.183], [10.738, 9.789, 0.687], [6.43, 8.803, 7.708], [0.839, 9.964, 8.712], [0.578, 3.679, 5.185], [5.429, 5.646, 5.63], [6.323, 2.174, 0.269], [10.418, 6.891, 0.922], [5.673, 2.371, 5.176], [5.64, 4.984, 10.499], [3.61, 2.164, 10.506], [10.012, 4.293, 7.726], [8.921, 7.905, 3.196], [8.781, 4.544, 10.377], [7.769, 6.337, 7.452], [1.057, 9.81, 3.236], [5.607, 8.222, 2.84], [8.133, 2.041, 3.069], [10.027, 1.286, 8.277], [8.713, 9.865, 9.742], [7.452, 0.794, 7.006], [2.029, 7.135, 9.518], [2.43, 1.297, 4.502], [4.745, 6.877, 7.941], [1.103, 6.041, 3.523], [4.745, 10.585, 6.016], [2.983, 4.768, 0.794], [4.97, 0.32, 2.148], [1.658, 5.633, 6.94], [1.11, 1.334, 10.488], [3.489, 9.387, 8.152], [5.182, 3.039, 2.6]], "Zn": [[5.488, 4.829, 1.768], [4.958, 4.061, 4.342], [10.466, 5.686, 9.952], [1.795, 8.001, 3.915], [9.497, 7.823, 5.159], [1.969, 3.109, 3.929], [2.645, 5.801, 2.355]]}}, "structure_relaxed_by_dft": {"cubic_cell_side_angstrom": 10.709, "positions_angstrom": {"Ga": [[8.681, 5.006, 6.607], [8.569, 10.591, 5.889], [0.663, 5.595, 5.293], [7.239, 8.812, 3.412], [3.47, 9.274, 6.243], [6.771, 2.524, 6.645], [4.658, 1.897, 1.253], [4.985, 8.524, 8.975], [7.34, 5.71, 10.689], [6.252, 7.038, 6.699], [5.075, 7.055, 4.217], [5.83, 10.682, 7.567], [1.093, 0.092, 4.661], [10.243, 0.275, 9.886], [1.942, 3.17, 0.34], [0.607, 0.492, 7.276]], "In": [[1.421, 0.411, 1.649], [2.771, 0.363, 9.341], [5.252, 3.171, 9.301], [9.644, 5.912, 2.703], [4.357, 9.017, 1.474], [8.985, 2.959, 8.965], [8.409, 8.182, 8.431], [3.682, 5.44, 6.677], [1.329, 3.727, 7.843], [7.176, 0.272, 10.702], [6.305, 1.161, 3.551], [3.705, 1.772, 6.06], [9.531, 2.873, 4.356], [8.97, 8.534, 0.914], [1.044, 7.909, 7.698], [3.715, 5.942, 9.882], [1.39, 8.174, 0.41], [8.337, 3.186, 1.361]], "O": [[3.522, 7.795, 5.13], [3.283, 3.77, 5.354], [10.223, 0.819, 5.461], [7.461, 5.209, 1.836], [0.683, 7.593, 5.581], [7.481, 10.36, 4.427], [9.462, 5.795, 5.067], [9.961, 3.894, 2.535], [2.791, 9.976, 0.453], [5.041, 1.776, 7.726], [4.693, 7.725, 10.58], [5.516, 10.397, 9.485], [7.666, 7.432, 10.333], [6.691, 7.735, 5.014], [7.066, 3.46, 8.218], [0.806, 4.018, 9.853], [10.164, 7.167, 8.733], [2.068, 1.711, 7.58], [8.932, 1.631, 10.683], [2.649, 7.765, 2.059], [8.085, 3.487, 5.715], [9.19, 9.039, 6.59], [1.935, 2.42, 2.078], [7.487, 9.781, 1.682], [3.555, 4.284, 8.463], [1.695, 9.965, 6.199], [4.423, 5.636, 3.173], [10.701, 9.769, 0.694], [6.42, 8.779, 7.692], [0.841, 9.937, 8.692], [0.577, 3.65, 5.191], [5.444, 5.601, 5.618], [6.301, 2.184, 0.28], [10.39, 6.87, 0.917], [5.652, 2.348, 5.16], [5.619, 4.975, 10.466], [3.601, 2.165, 10.452], [9.982, 4.282, 7.691], [8.897, 7.884, 3.169], [8.749, 4.535, 10.349], [7.746, 6.316, 7.462], [1.049, 9.761, 3.214], [5.591, 8.182, 2.825], [8.116, 2.008, 3.061], [9.988, 1.296, 8.238], [8.677, 9.847, 9.718], [7.444, 0.798, 7.026], [2.033, 7.132, 9.463], [2.44, 1.282, 4.471], [4.719, 6.861, 7.914], [1.092, 5.994, 3.499], [4.749, 10.539, 5.97], [2.973, 4.749, 0.776], [4.921, 0.308, 2.155], [1.637, 5.634, 6.924], [1.112, 1.342, 10.452], [3.499, 9.374, 8.127], [5.176, 3.03, 2.599]], "Zn": [[5.462, 4.817, 1.756], [4.967, 4.042, 4.33], [10.437, 5.673, 9.92], [1.771, 7.956, 3.89], [9.429, 7.797, 5.14], [1.974, 3.112, 3.91], [2.628, 5.775, 2.335]]}}, "run_times": ["r²SCAN response to a field in our DFT code, 4 runs (99 atoms): 26 to 33 s each on one H100."]}